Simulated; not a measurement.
{"formula": "MnRh5Se8", "space_group": "F-43m", "property": "orbital make-up of the electronic states", "method": {"name": "r²SCAN, with Löwdin's projections of the states", "program": "our DFT code", "known_error": "In our tests on 61 crystals, our DFT code and VASP agreed within 0.05 eV on a centre and 1 point on a share nine times in ten, but another choice of orbitals often changes a share by 10 to 60% of itself, and typically moves a centre by 0.1 eV, or by 0.3 for an early metal's d and 0.7 for a metal's p."}, "notes": ["Our DFT code projects the states on free atoms' orbitals, made orthogonal by Löwdin's method, and our own script averages over energy, so counts and shares are approximate.", "A shell's centre is the mean energy of the middle 80% of its filled states, over all its element's atoms, and its marks are the means around their 10% and 90% points. Its count includes its share of the bonds, so a formally empty shell has one too.", "Energies are from the valence-band top, and states are counted down to −12 eV, or −17 for Se 4p. A shell may have gaps between its marks, so its centre is a mean and needn't be a level. Weight in a distant band can pull a mark far out, and the centre too.", "The shares of the highest filled and the lowest empty state are means over any states that are degenerate with them. Those within 0.3 eV can differ, since a flatter band nearby can outweigh that state.", "The rest of the states lies in shells that aren't named, such as most elements' outer s, or in no orbital, as between the atoms. Most metals' empty p shells aren't projected on, so their neighbours' counts and shares take in part of that weight.", "These states are calculated without spin–orbit coupling, which would split Se 4p.", "The remaining notes are on the crystal's structure and ground state.", "r²SCAN can choose the wrong magnetic order, or give one to a crystal that really has none."], "caution": "The crystal's structure or ground state is in some doubt; see the notes after the results.", "values": {"filled_shells": {"Mn 3d": {"electrons_per_atom": 5.4, "centre_eV": -3.13, "lower_mark_eV": -4.7, "upper_mark_eV": -1.3}, "Rh 4d": {"electrons_per_atom": 8.0, "centre_eV": -2.54, "lower_mark_eV": -5.0, "upper_mark_eV": -0.8}, "Se 4p": {"electrons_per_atom": 4.4, "centre_eV": -3.76, "lower_mark_eV": -5.7, "upper_mark_eV": -0.9}}, "shares_within_0.3_eV_of_the_valence_band_top_percent": {"Se 4p": 46, "Rh 4d": 44, "Mn 3d": 5, "the rest": 5}, "shares_within_0.3_eV_of_the_conduction_band_bottom_percent": {"Rh 4d": 58, "Se 4p": 33, "Mn 3d": 1, "the rest": 8}, "shares_of_the_highest_filled_state_percent": {"Se 4p": 50, "Rh 4d": 44, "Mn 3d": 4, "the rest": 2}, "shares_of_the_lowest_empty_state_percent": {"Rh 4d": 59, "Se 4p": 25, "Mn 3d": 1, "the rest": 14}, "other_spins_edge_below_the_valence_band_top_eV": 0.03, "other_spins_edge_above_the_conduction_band_bottom_eV": 0.43, "top_and_bottom_have_opposite_spins": false}, "structure": {"cell": {"a": 10.426}, "sites": [["Mn", "4a", 0, 0, 0], ["Rh", "4c", 0.25, 0.25, 0.25], ["Rh", "16e", 0.6245, 0.6245, 0.6245], ["Se", "16e", 0.386, 0.386, 0.386], ["Se", "16e", 0.8633, 0.8633, 0.8633]], "relaxed_in": "r²SCAN", "starting_structure": "a calculated one from the Alexandria database"}, "ground_state": {"method": "r²SCAN", "program": "our DFT code", "energy_above_hull_meV_per_atom": 42, "magnetic_order": "ferrimagnetic"}, "notes_on_the_results": {"notes": ["The remaining notes are on the crystal's structure and ground state.", "Calculated moments can open a gap as narrow as this crystal's in one that is really a metal, as r²SCAN's do in TaSe₂, though a real gap may also be wider.", "The ground state leaves out spin–orbit coupling, which is strong on Rh, and can change or remove the moments, and with them the order and any gap."]}, "run_times": {"this_property": ["Our DFT code, r²SCAN single point with density of states (14 atoms, 5×5×5 k-mesh, 9×9×9 k-mesh for the density of states, spin-polarised): 51 s on 16 vCPUs (AMD EPYC)."]}}